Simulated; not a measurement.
{"material": "amorphous SiO₂/largely crystalline HfO₂ with an oxide layer of 75% Tc and 25% B", "family": "dipole layers between amorphous silica and largely crystalline hafnia", "design": {"dopant": "B", "codopant": "Tc", "share": 75}, "added_cations_1e14_per_cm2": {"B": 1.81, "Tc": 5.44}, "method": "Learned potentials made this structure. NEP89 quenched the two films, and PET-MAD relaxed them, and then, with every mass set to 25 u, melted the middle of the stack at 5000 K, held it at 3200 K for 4.5 ps, cooled it to 1400 K in 9 ps and then to 100 K, and relaxed it. r²SCAN at 500 eV (PAW, Γ point, dipole correction) then relaxed it for up to 12 steps, towards 0.12 eV/Å. Atoms tagged 0 stayed where the potentials put them, and those tagged 2 moved as one body. The undoped stacks' and crystalline oxides' values were calculated beforehand in the DFT code, with the same PAW files. A threshold shift is the vacuum step of a blank, which is the same stack with a layer of HfO₂, less this stack's. In trials with Tc alone, no chain of bonds joined the silica to the hafnia in 8 of 11 cells. The shift of such a cell is that of two separate faces with the oxide between them, and not of a bonded gate stack.", "check_against_measurements": "This method missed its check: for six elements, differences between mean shifts were 0.32 V off, where 0.25 was allowed and predicting no change gives 0.44. That supports a large change's direction, and not its size. The other quantities are unchecked. No measured shift was compared for B. No measured shift was compared for Tc.", "limits": "There is no silicon channel, gate metal or fixed charge, and the layer was put at the interface by hand. The potentials have no explicit long-range electrostatics. PET-MAD's energies favour large dipoles more than r²SCAN's do, so it probably exaggerates differences between layers. The slab's free faces can set its gap. The melt's height is fixed by an assumed volume for each oxide, which the added thickness mostly repeats.", "note": "This is one small glass. Its step scatters from glass to glass by 0.6 to 1.2 V, depending on the layer, so only the mean of many is a prediction. A state's shares are as the DFT code divides it among the atoms, and another division would give other shares.", "zero_of_the_shifts": "The blank only adds HfO₂ to HfO₂, which should shift nothing, yet its vacuum step lies 0.26 ± 0.05 V from that of the stack with no layer, for an unknown cause. So the zero of these shifts is unsure by about that much, and those from the blank were mostly more negative than the measured ones.", "r2SCAN": {"vacuum_step_hafnia_less_silica_eV": -1.249, "slab_gap_eV": 1.836, "highest_filled_state_shares": {"Si": 0.0, "O": 0.95, "Hf": 0.05, "Tc": 0.0, "B": 0.0}, "lowest_empty_state_shares": {"Si": 0.0, "O": 0.47, "Hf": 0.03, "Tc": 0.5, "B": 0.0}, "threshold_shift_V": -0.604, "largest_force_left_eV_per_angstrom": 0.343, "dopants": {"B": {"effective_coordination_number": 3.34, "oxygen_bond_angstrom": 1.41, "share_of_its_oxygens_on_Si": 0.33, "share_of_its_oxygens_on_Hf": 0.0}, "Tc": {"effective_coordination_number": 3.84, "oxygen_bond_angstrom": 1.713, "share_of_its_oxygens_on_Si": 0.0, "share_of_its_oxygens_on_Hf": 0.33}}, "Si_O_Si_bridges": 47, "oxygens_on_one_Si": 2, "O_O_bonds": 0}, "structure_from_the_learned_potentials": {"cell_angstrom": [10.5, 10.5, 32.0], "elements": "Si Si Si O O O O O Si O O O O O O O O O Si O Si O O O Si O O O O O Si O Si O O Si Si O Si Si Si O O O Si O O O Si O O Si O Si Si O O O O O O O O Si O O O Si Si O Si Si Hf O O Hf Hf O Hf O O O O O O Hf O Hf O Hf Hf O O Hf Hf O O O O Hf O O Hf O O O O Hf Hf Hf O Hf O O O O O Hf O O O O O Hf O Hf Hf O Hf O O O Hf O Hf O O O O O Hf O O O O O O Tc O Tc O Tc O O O O O B O O O O B O O O O O Tc Tc O O O Tc O O", "tags": "10100011001001011011010010101011010110001111011001101101000110010101100012212221222112122222121212221112112111221111212111212122111122222121112111111111111111111111111111111111", "positions_angstrom": [[5.257, 9.337, 10.846], [5.356, 6.507, 6.117], [5.529, 1.557, 9.439], [4.18, 5.397, 5.956], [1.628, 4.806, 5.884], [1.114, 8.47, 8.051], [4.885, 2.29, 10.726], [5.711, 5.742, 14.813], [8.049, 5.33, 6.329], [6.78, 2.412, 8.782], [7.301, 1.678, 20.49], [6.089, 2.103, 6.265], [2.906, 4.525, 8.18], [3.067, 2.003, 12.694], [0.042, 10.028, 6.252], [8.898, 3.291, 11.91], [2.83, 5.304, 12.627], [6.75, 5.894, 5.523], [3.071, 5.562, 9.397], [6.125, 9.427, 12.194], [1.043, 8.726, 6.459], [5.582, 8.005, 9.987], [2.514, 9.02, 5.899], [9.442, 9.755, 8.585], [0.42, 1.822, 9.745], [4.476, 9.098, 7.803], [3.629, 9.238, 11.058], [7.927, 3.803, 6.837], [1.866, 10.162, 12.668], [8.487, 1.21, 7.034], [9.839, 4.283, 11.032], [1.738, 1.316, 10.562], [0.017, 8.71, 9.209], [0.133, 5.272, 12.086], [3.513, 2.834, 6.243], [1.737, 1.21, 12.207], [9.314, 1.717, 12.013], [0.571, 7.324, 5.798], [4.574, 1.642, 6.616], [4.758, 7.742, 8.637], [4.628, 2.281, 12.331], [9.604, 1.194, 10.494], [5.842, 0.07, 9.969], [5.6, 1.266, 13.132], [0.358, 5.767, 6.237], [0.354, 3.41, 10.085], [0.917, 9.207, 10.445], [5.62, 6.753, 7.699], [9.351, 6.058, 8.763], [1.736, 5.745, 10.262], [8.921, 5.048, 9.942], [4.083, 9.208, 6.222], [4.268, 5.168, 10.454], [1.57, 5.991, 11.853], [9.804, 0.37, 7.456], [9.685, 7.402, 9.591], [4.896, 7.964, 5.498], [0.142, 5.61, 7.858], [4.504, 1.344, 8.221], [8.133, 0.82, 12.616], [4.963, 3.822, 12.751], [0.369, 1.413, 8.161], [4.37, 0.25, 5.798], [4.36, 5.178, 12.084], [9.456, 5.36, 5.502], [1.745, 7.559, 12.21], [3.315, 7.041, 8.803], [2.078, 9.007, 11.563], [6.76, 0.108, 13.118], [8.207, 6.273, 7.649], [3.06, 4.377, 6.557], [7.349, 2.369, 7.245], [2.591, 2.404, 20.847], [9.793, 5.172, 26.446], [6.297, 7.979, 26.502], [6.481, 7.74, 20.957], [1.047, 9.13, 26.07], [9.795, 10.422, 26.447], [8.044, 3.88, 26.075], [2.632, 6.125, 18.996], [1.045, 7.66, 24.68], [1.044, 5.136, 24.488], [2.794, 5.172, 26.442], [1.42, 0.821, 20.644], [4.925, 4.289, 20.149], [2.795, 1.297, 24.972], [9.126, 3.555, 22.27], [8.047, 9.129, 26.075], [6.292, 2.73, 26.502], [6.294, 1.293, 24.977], [1.044, 3.88, 26.07], [8.043, 2.409, 24.688], [0.853, 3.688, 20.872], [2.796, 6.546, 24.972], [4.592, 5.98, 18.897], [4.553, 10.386, 24.489], [9.549, 7.166, 18.3], [2.796, 7.982, 26.497], [4.55, 5.137, 24.49], [4.545, 3.88, 26.072], [0.814, 6.246, 20.677], [0.57, 8.586, 21.578], [8.104, 1.876, 22.335], [8.046, 7.659, 24.686], [5.522, 2.086, 18.416], [9.488, 1.417, 17.292], [8.044, 5.133, 24.492], [9.63, 7.769, 20.384], [1.278, 4.67, 19.155], [1.106, 10.387, 22.333], [4.548, 7.661, 24.684], [9.793, 1.294, 24.975], [6.306, 1.133, 22.931], [6.31, 6.44, 22.742], [2.629, 3.303, 19.063], [2.522, 8.886, 19.414], [8.044, 10.384, 24.492], [4.709, 4.964, 22.24], [6.294, 5.17, 26.449], [9.804, 0.938, 22.791], [8.982, 3.316, 15.387], [4.529, 1.718, 20.889], [1.043, 10.386, 24.488], [8.057, 5.2, 22.365], [9.798, 7.982, 26.498], [4.57, 0.214, 22.303], [4.549, 9.13, 26.073], [1.043, 2.409, 24.681], [1.008, 5.037, 22.378], [3.963, 8.372, 14.58], [5.401, 9.308, 21.289], [9.836, 6.164, 22.89], [6.296, 6.544, 24.976], [4.546, 2.411, 24.683], [9.794, 6.545, 24.974], [6.296, 10.42, 26.451], [2.796, 10.423, 26.441], [5.183, 4.683, 17.373], [2.793, 2.732, 26.496], [2.545, 6.404, 22.794], [2.496, 7.648, 21.141], [2.73, 1.212, 22.845], [9.795, 2.732, 26.499], [8.201, 6.289, 20.715], [7.129, 9.897, 14.512], [7.972, 5.734, 16.536], [6.444, 3.838, 22.13], [10.122, 2.77, 16.502], [8.58, 8.289, 15.616], [9.165, 6.9, 16.592], [6.014, 2.903, 15.446], [5.09, 4.27, 15.674], [8.146, 8.842, 20.96], [1.198, 8.822, 16.972], [1.006, 2.322, 15.664], [5.372, 6.376, 12.561], [3.999, 7.196, 17.129], [6.023, 6.608, 13.739], [10.258, 9.505, 19.179], [6.31, 8.403, 16.148], [0.004, 4.104, 17.708], [0.018, 6.28, 15.834], [7.225, 8.56, 14.956], [4.371, 6.61, 20.964], [0.283, 1.714, 12.764], [1.706, 0.771, 17.955], [6.941, 7.554, 13.959], [2.974, 3.947, 22.232], [1.313, 9.708, 18.403], [6.129, 2.831, 19.769], [2.929, 9.244, 22.245], [6.048, 7.267, 19.093], [3.497, 3.93, 15.323], [4.537, 8.524, 16.153], [7.266, 3.909, 19.15], [4.047, 10.0, 16.781]]}, "structure_after_r2SCAN": {"cell_angstrom": [10.5, 10.5, 32.0], "elements": "Si Si Si O O O O O Si O O O O O O O O O Si O Si O O O Si O O O O O Si O Si O O Si Si O Si Si Si O O O Si O O O Si O O Si O Si Si O O O O O O O O Si O O O Si Si O Si Si Hf O O Hf Hf O Hf O O O O O O Hf O Hf O Hf Hf O O Hf Hf O O O O Hf O O Hf O O O O Hf Hf Hf O Hf O O O O O Hf O O O O O Hf O Hf Hf O Hf O O O Hf O Hf O O O O O Hf O O O O O O Tc O Tc O Tc O O O O O B O O O O B O O O O O Tc Tc O O O Tc O O", "tags": "10100011001001011011010010101011010110001111011001101101000110010101100012212221222112122222121212221112112111221111212111212122111122222121112111111111111111111111111111111111", "positions_angstrom": [[5.235, 9.35, 10.874], [5.356, 6.507, 6.117], [5.516, 1.578, 9.444], [4.18, 5.397, 5.956], [1.628, 4.806, 5.884], [1.114, 8.47, 8.051], [4.848, 2.35, 10.698], [4.726, 5.967, 14.954], [8.049, 5.33, 6.329], [6.78, 2.412, 8.782], [5.958, 1.974, 20.642], [6.089, 2.103, 6.265], [2.906, 4.525, 8.18], [3.03, 1.999, 12.673], [0.042, 10.028, 6.252], [8.819, 3.252, 11.897], [2.662, 5.245, 12.606], [6.75, 5.894, 5.523], [3.027, 5.572, 9.395], [6.094, 9.445, 12.23], [1.043, 8.726, 6.459], [5.562, 8.028, 9.997], [2.514, 9.02, 5.899], [9.442, 9.755, 8.585], [0.368, 1.813, 9.751], [4.476, 9.098, 7.803], [3.606, 9.244, 11.093], [7.927, 3.803, 6.837], [1.799, 10.171, 12.65], [8.487, 1.21, 7.034], [9.739, 4.265, 11.019], [1.696, 1.335, 10.56], [0.017, 8.71, 9.209], [0.014, 5.293, 12.043], [3.513, 2.834, 6.243], [1.69, 1.22, 12.2], [9.261, 1.685, 12.037], [0.571, 7.324, 5.798], [4.574, 1.642, 6.616], [4.758, 7.742, 8.637], [4.576, 2.334, 12.301], [9.567, 1.16, 10.516], [5.814, 0.103, 10.019], [5.578, 1.352, 13.088], [0.358, 5.767, 6.237], [0.27, 3.398, 10.087], [0.907, 9.224, 10.436], [5.62, 6.753, 7.699], [9.351, 6.058, 8.763], [1.667, 5.76, 10.224], [8.856, 5.043, 9.914], [4.083, 9.208, 6.222], [4.197, 5.204, 10.487], [1.457, 5.993, 11.814], [9.804, 0.37, 7.456], [9.691, 7.397, 9.594], [4.896, 7.964, 5.498], [0.142, 5.61, 7.858], [4.504, 1.344, 8.221], [8.118, 0.772, 12.712], [4.851, 3.869, 12.768], [0.369, 1.413, 8.161], [4.37, 0.25, 5.798], [4.211, 5.202, 12.113], [9.456, 5.36, 5.502], [1.694, 7.552, 12.187], [3.315, 7.041, 8.803], [2.047, 9.009, 11.565], [6.674, 0.15, 13.165], [8.207, 6.273, 7.649], [3.06, 4.377, 6.557], [7.349, 2.369, 7.245], [1.238, 2.82, 20.928], [8.452, 5.555, 26.573], [4.956, 8.362, 26.628], [5.198, 8.121, 21.026], [-0.294, 9.513, 26.197], [8.454, 10.805, 26.574], [6.703, 4.262, 26.202], [1.354, 6.409, 18.776], [-0.296, 8.043, 24.807], [-0.298, 5.518, 24.615], [1.453, 5.555, 26.568], [0.065, 1.242, 20.756], [3.581, 4.593, 20.282], [1.454, 1.679, 25.098], [7.824, 3.952, 22.408], [6.706, 9.512, 26.202], [4.951, 3.112, 26.629], [4.953, 1.676, 25.104], [-0.297, 4.263, 26.196], [6.702, 2.791, 24.815], [-0.472, 4.122, 20.968], [1.455, 6.929, 25.098], [3.28, 6.266, 18.971], [3.212, 10.768, 24.616], [8.711, 6.971, 18.553], [1.455, 8.365, 26.624], [3.209, 5.519, 24.617], [3.204, 4.263, 26.199], [-0.293, 6.66, 20.815], [-0.743, 9.004, 21.705], [6.754, 2.3, 22.488], [6.705, 8.042, 24.812], [4.247, 2.336, 18.524], [8.355, 1.673, 17.088], [6.703, 5.516, 24.618], [8.397, 8.052, 20.542], [-0.062, 5.097, 19.21], [-0.252, 10.828, 22.449], [3.206, 8.043, 24.81], [8.452, 1.677, 25.101], [4.956, 1.521, 23.062], [4.971, 6.821, 22.824], [1.25, 3.663, 19.143], [1.347, 9.17, 19.559], [6.703, 10.766, 24.619], [3.387, 5.324, 22.351], [4.953, 5.553, 26.576], [8.452, 1.348, 22.918], [8.088, 3.652, 15.216], [3.204, 2.092, 20.998], [-0.298, 10.768, 24.614], [6.733, 5.581, 22.494], [8.457, 8.364, 26.625], [3.235, 0.601, 22.448], [3.208, 9.513, 26.199], [-0.298, 2.792, 24.807], [-0.283, 5.429, 22.494], [3.145, 8.857, 14.713], [4.05, 9.613, 21.508], [8.519, 6.589, 22.964], [4.955, 6.926, 25.102], [3.204, 2.793, 24.809], [8.453, 6.928, 25.1], [4.954, 10.803, 26.577], [1.455, 10.805, 26.567], [3.955, 4.892, 17.482], [1.452, 3.115, 26.622], [1.269, 6.797, 22.977], [1.26, 8.088, 21.4], [1.393, 1.626, 22.963], [8.454, 3.114, 26.626], [6.903, 6.63, 20.817], [6.814, 10.017, 14.635], [6.928, 5.822, 16.692], [5.138, 4.2, 22.294], [9.072, 3.058, 16.451], [7.701, 8.4, 16.174], [8.233, 6.854, 16.84], [5.265, 3.203, 15.721], [4.188, 4.462, 15.816], [6.876, 9.177, 20.918], [0.233, 8.856, 17.001], [0.067, 2.671, 15.795], [5.091, 6.459, 12.684], [3.123, 7.381, 17.036], [5.394, 6.749, 13.98], [9.074, 9.52, 19.101], [5.428, 8.973, 16.281], [-1.274, 4.346, 17.746], [-1.02, 6.328, 15.868], [6.508, 8.799, 15.248], [2.978, 6.908, 21.019], [0.24, 1.72, 12.765], [0.444, 0.874, 17.981], [6.235, 7.698, 14.374], [1.639, 4.343, 22.358], [0.16, 9.787, 18.399], [4.771, 3.1, 19.903], [1.576, 9.683, 22.463], [4.685, 7.628, 19.204], [2.734, 3.949, 15.215], [3.649, 8.858, 16.308], [5.899, 4.224, 19.342], [3.0, 10.178, 17.119]]}, "run_times": ["melt and quench of 2 cells with the learned potential PET-MAD, 64 runs (176 atoms): 3,810 to 7,221 s each on 4 vCPUs (AMD EPYC).", "r²SCAN relaxation, 127 runs (176 atoms): 197 to 989 s each on 16 vCPUs (AMD EPYC, Intel Xeon).", "HSE06 single point, 3 runs (176 atoms): 1,290 to 1,454 s each on 16 vCPUs (AMD EPYC, Intel Xeon)."]}